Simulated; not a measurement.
{"formula": "CoInF6", "space_group": "P-1", "property": "refractive index and optical absorption", "method": {"name": "r²SCAN+U by independent particles, moved to HSE06's gap, without excitons, local fields, phonons or spin–orbit coupling", "program": "dft", "known_error": "We have no test on magnets, and in our tests on 54 other crystals with direct gaps over 1.2 eV, it missed the refractive index measured below the gap by 3% on average."}, "notes": ["In a magnet one shift for all transitions is crude, and those within an ion's own shell, which colour many such crystals, are missing.", "Spin–orbit coupling, which is left out, may change the gap and this spectrum.", "The onsets share the error of HSE06's gap. In our tests on 44 magnetic insulators of 3d metals, HSE06 missed the measured gap, mostly an edge of absorption, by 0.7 eV on average, and was usually too wide.", "The remaining notes are on the crystal's structure and ground state.", "In our tests on five chlorides and bromides, the gap in r²SCAN with a U was up to 1.5 eV too narrow. We have tested no fluoride, whose gap may be several eV too narrow.", "r²SCAN+U can choose the wrong magnetic order, or give one to a crystal that really has none.", "With a U, an order of the d orbitals can distort a crystal far more than it really does."], "structure": {"cell": {"a": 5.057, "b": 5.074, "c": 5.489, "alpha": 63.19, "beta": 62.9, "gamma": 60.79}, "sites": [["Co", "1a", 0, 0, 0], ["In", "1h", 0.5, 0.5, 0.5], ["F", "2i", 0.1019, 0.3712, 0.763], ["F", "2i", 0.2325, 0.8929, 0.2428], ["F", "2i", 0.3776, 0.7639, 0.7572]], "relaxed_in": "r²SCAN+U (U = 2.3 eV on Co)", "starting_structure": "a calculated one, made by putting other elements into a structure from the Materials Project or the Crystallography Open Database and relaxing it with the learned potential PET-OMat"}, "values": {"refractive_index_at_long_wavelengths": 1.56, "electronic_permittivity": 2.44, "refractive_index_at_589_nm": 1.59, "refractive_index_at_589_nm_by_polarisation": {"at 58° from b": 1.56, "at 38° from b": 1.59, "at 24° from c": 1.6}, "birefringence_at_long_wavelengths": 0.032, "birefringence_at_589_nm": 0.036, "abbe_number": 32, "onset_of_direct_absorption_at_1_per_μm_eV": 4.15, "onset_above_band_gap_eV": 0.15, "onset_of_direct_absorption_at_10_per_μm_eV": 5.06, "direct_absorption_at_589_nm_per_μm": 0, "efficiency_of_an_ideal_solar_cell_0.5_μm_thick_by_direct_absorption_percent": 0.0}, "ground_state": {"method": "r²SCAN+U", "program": "dft", "energy_above_hull_meV_per_atom": 9, "magnetic_order": "antiferromagnetic"}, "notes_on_the_results": {"notes": ["Every transition is moved up by 1.62 eV, which makes the least direct gap 4.01 eV, as in HSE06. That is also its band gap, to within 0.02 eV.", "The transition across r²SCAN+U's least direct gap is forbidden or nearly so: its Kane energy 2|p|²/m is under 0.01 eV. No transition at that point up to 3.0 eV higher has a mean Kane energy of 1 eV.", "Some polarisation reaches 1 per μm at 4.12 eV, and at 4.38 eV all of them do, a spread of 0.26 eV. The first polarisation lies at 30° from b and the last at 26° from b, 43° apart. In between, the strongest absorption falls back to 0.61 per μm, at 4.30 eV.", "Up to 11 eV, the mean ε₂, smoothed, has peaks of 2.0 at 5.3 eV, 1.3 at 6.5 eV, 1.2 at 7.7 eV and 1.6 at 9.0 eV.", "The remaining notes are on the crystal's structure and ground state.", "The crystal's relaxation began in space group R-3 with 8 atoms in the primitive cell, and didn't keep that symmetry."]}, "run_times": {"this_property": ["HSE06 single point (16 atoms, 32 k-points, spin-polarised): 39 s on 16 vCPUs (AMD EPYC).", "r²SCAN+U single point with independent-particle optics, 2 runs (16 atoms, 200 k-points, spin-polarised): 86 s (1 k-point for the optics, 33 empty bands) and 19 min (57 empty bands) on 16 vCPUs (AMD EPYC).", "Together these used 5.7 vCPU-hours."]}}